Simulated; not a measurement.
{"formula": "Ce2Br5F2", "space_group": "Cmmm", "property": "orbital make-up of the electronic states", "method": {"name": "r²SCAN+U (U = 1 eV on Ce), with Löwdin's projections of the states", "program": "dft", "known_error": "We haven't tested it with a U on an f shell, and without a U another choice of orbitals often changes a share by 10 to 60% of itself, and typically moves a centre by 0.1 eV, or by 0.3 for an early metal's d and 0.7 for a metal's p."}, "notes": ["The DFT code projects the states on free atoms' orbitals, made orthogonal by Löwdin's method, and our own script averages over energy, so counts and shares are approximate.", "A shell's centre is the mean energy of the middle 80% of its filled states, over all its element's atoms, and its marks are the means around their 10% and 90% points. Its count includes its share of the bonds, so a formally empty shell has one too.", "What a shell has below the lowest energy that is counted, as in the 2s bands of N, O and F, is left out, so its count can be short.", "Energies are from the Fermi level, and states are counted down to −12 eV. A shell may have gaps between its marks, so its centre is a mean and needn't be a level. Weight in a distant band can pull a mark far out, and the centre too.", "The U lowers the filled states of the shell that it acts on and raises the empty ones, so these figures depend on its size.", "Densities of states are of both spins, and are converged to about 5%, except beside narrow peaks and in dips. Those at the Fermi level are averaged over about 0.1 eV, so beside a steep edge they take in its tail.", "Most metals' empty p shells aren't projected on, so their neighbours' counts and shares take in part of that weight.", "The d shell of Ce is wide enough to take in part of the neighbours' states, so its weight in the filled states and at the Fermi level can be too high.", "These states are calculated without spin–orbit coupling, which would split Br 4p and Ce 4f.", "The remaining notes are on the crystal's structure and ground state.", "r²SCAN+U can choose the wrong magnetic order, or give one to a crystal that really has none."], "caution": "The crystal's structure or ground state is in some doubt; see the notes after the results.", "structure": {"cell": {"a": 9.031, "b": 14.811, "c": 4.509}, "sites": [["Ce", "4i", 0, 0.1992, 0], ["Br", "2a", 0, 0, 0], ["Br", "8p", 0.189, 0.3604, 0], ["F", "4j", 0, 0.1985, 0.5]], "relaxed_in": "r²SCAN+U (U = 1 eV on Ce)", "starting_structure": "a calculated one, made by putting other elements into a structure from the Materials Project or the Crystallography Open Database and relaxing it with the learned potential PET-OMat"}, "values": {"filled_shells": {"Ce 5d": {"electrons_per_atom": 1.4, "centre_eV": -2.89, "lower_mark_eV": -5.5, "upper_mark_eV": -1.1}, "Ce 4f": {"electrons_per_atom": 1.0, "centre_eV": -0.64, "lower_mark_eV": -3.5, "upper_mark_eV": 0.0}, "Br 4p": {"electrons_per_atom": 5.3, "centre_eV": -1.55, "lower_mark_eV": -2.8, "upper_mark_eV": -0.5}, "F 2p": {"electrons_per_atom": 5.4, "centre_eV": -4.94, "lower_mark_eV": -5.9, "upper_mark_eV": -4.6}}, "states_at_the_fermi_level_per_eV_per_atom": 0.92, "mean_states_per_eV_per_atom_in_ranges_from_the_fermi_level": {"−1.5 to 0 eV": 1.21, "−0.3 to 0 eV": 0.73, "0 to 0.3 eV": 0.36, "0 to 1.5 eV": 0.47}, "shares_at_the_fermi_level_percent": {"Ce 4f": 90, "Br 4p": 9}, "states_at_the_fermi_level_per_eV_per_atom_of_its_element": {"Ce 5d": 0.011, "Ce 4f": 3.75, "Br 4p": 0.16, "F 2p": 0.001}}, "ground_state": {"method": "r²SCAN+U", "program": "dft", "energy_above_hull_meV_per_atom": 88, "magnetic_order": "ferromagnetic", "kind_of_order_is_decided_in_this_method": false}, "notes_on_the_results": {"notes": ["Within 1.5 eV of the Fermi level the density of states, per eV and atom and averaged over about 0.1 eV, is highest (2.31) at +1.25 eV. It stays above half of that from +1.18 to +1.38 eV. Unaveraged, it is under 0.002, as in a gap or a very light band, from about +0.17 to +1.08 eV.", "The remaining notes are on the crystal's structure and ground state.", "The magnetic order is undecided, since the lowest states are too close to rank with confidence.", "The electrons with a U may settle in several states, and this is the lowest that a search found in this cell.", "The crystal comes out as a metal with its U, which suits insulators: a U favours moments, and an order of charges or orbitals that would open a gap can be missed."]}, "run_times": {"this_property": ["r²SCAN+U single point with density of states (9 atoms, 200 k-points, 1,215-point k-mesh for the density of states, spin-polarised): 57 s on 16 vCPUs (AMD EPYC)."]}}